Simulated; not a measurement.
{"formula": "Tl2Zr(BO3)2", "space_group": "R-3m", "property": "orbital make-up of the electronic states", "method": {"name": "r²SCAN+rVV10, with Löwdin's projections of the states", "program": "our DFT code", "known_error": "In our tests on 61 crystals, our DFT code and VASP agreed within 0.05 eV on a centre and 1 point on a share nine times in ten, but another choice of orbitals often changes a share by 10 to 60% of itself, and typically moves a centre by 0.1 eV, or by 0.3 for an early metal's d and 0.7 for a metal's p."}, "notes": ["Our DFT code projects the states on free atoms' orbitals, made orthogonal by Löwdin's method, and our own script averages over energy, so counts and shares are approximate.", "A shell's centre is the mean energy of the middle 80% of its filled states, over all its element's atoms, and its marks are the means around their 10% and 90% points. Its count includes its share of the bonds, so a formally empty shell has one too.", "What a shell has below the lowest energy that is counted, as in the 2s bands of N, O and F, is left out, so its count can be short.", "Energies are from the valence-band top, and states are counted down to −12 eV, or −17 for Tl 6s. A shell may have gaps between its marks, so its centre is a mean and needn't be a level. Weight in a distant band can pull a mark far out, and the centre too.", "The shares of the highest filled and the lowest empty state are means over any states that are degenerate with them. Those within 0.3 eV can differ, since a flatter band nearby can outweigh that state.", "The rest of the states lies in shells that aren't named, such as most elements' outer s, or in no orbital, as between the atoms. Most metals' empty p shells aren't projected on, so their neighbours' counts and shares take in part of that weight.", "These states are calculated without spin–orbit coupling, which would split Tl 6p.", "The remaining notes are on the crystal's structure and ground state.", "The gap in r²SCAN+rVV10 is typically 20 to 30% too narrow, by our tests.", "With spin–orbit coupling a gap in r²SCAN+rVV10 is usually too narrow, so it needn't be nearer the real one than the gap without."], "caution": "The crystal's structure or ground state is in some doubt; see the notes after the results.", "structure": {"cell": {"a": 5.31, "c": 18.854}, "sites": [["Tl", "6c", 0, 0, 0.211], ["Zr", "3a", 0, 0, 0], ["B", "6c", 0, 0, 0.3973], ["O", "18h", 0.1494, 0.8506, 0.6019]], "relaxed_in": "r²SCAN+rVV10", "starting_structure": "a calculated one, made by putting other elements into a structure from the Materials Project or the Crystallography Open Database and relaxing it with the learned potential PET-OMat"}, "values": {"filled_shells": {"Tl 6s": {"electrons_per_atom": 1.8, "centre_eV": -2.75, "lower_mark_eV": -5.4, "upper_mark_eV": -0.4}, "Tl 6p": {"electrons_per_atom": 0.6, "centre_eV": -3.09, "lower_mark_eV": -5.6, "upper_mark_eV": -1.0}, "Zr 4d": {"electrons_per_atom": 1.8, "centre_eV": -4.09, "lower_mark_eV": -6.6, "upper_mark_eV": -1.3}, "B 2p": {"electrons_per_atom": 1.0, "centre_eV": -4.69, "lower_mark_eV": -5.8, "upper_mark_eV": -3.1}, "O 2p": {"electrons_per_atom": 4.9, "centre_eV": -2.93, "lower_mark_eV": -6.0, "upper_mark_eV": -0.6}}, "shares_within_0.3_eV_of_the_valence_band_top_percent": {"O 2p": 79, "Tl 6s": 18, "Tl 6p": 1, "the rest": 1}, "shares_within_0.3_eV_of_the_conduction_band_bottom_percent": {"Tl 6p": 72, "Zr 4d": 8, "O 2p": 7, "Tl 6s": 2, "B 2p": 1, "the rest": 10}, "shares_of_the_highest_filled_state_percent": {"O 2p": 100}, "shares_of_the_lowest_empty_state_percent": {"Tl 6p": 67, "Zr 4d": 10, "O 2p": 7, "Tl 6s": 5, "the rest": 10}}, "ground_state": {"method": "r²SCAN+rVV10", "program": "our DFT code", "energy_above_hull_meV_per_atom": 0, "magnetic_order": "none"}, "notes_on_the_results": {"notes": ["The remaining notes are on the crystal's structure and ground state.", "The crystal's strongest bonds, judged by their lengths, formed layers before its relaxation, and now form a three-dimensional network."]}, "run_times": {"this_property": ["Our DFT code, r²SCAN+rVV10 single point with density of states (11 atoms, 6×6×6 k-mesh, 13×13×13 k-mesh for the density of states): 10 s on 16 vCPUs (AMD EPYC)."]}}